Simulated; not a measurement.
{"formula": "K2CdNiF6", "space_group": "Fm-3m", "property": "band gap", "method": {"name": "HSE06, without phonons or spin–orbit coupling", "program": "dft", "known_error": "In our tests on 44 magnetic insulators of 3d metals, HSE06 missed the measured gap, mostly an edge of absorption, by 0.7 eV on average, and was usually too wide."}, "notes": ["Whether the gap is direct is judged in the zone of the magnetic cell, which is twice as large as the crystal's primitive cell and folds its bands.", "Excitations within a partly filled d shell can absorb light far below this gap.", "The remaining notes are on the crystal's structure and ground state.", "r²SCAN+U can choose the wrong magnetic order, or give one to a crystal that really has none."], "caution": "The crystal's structure or ground state is in some doubt; see the notes after the results.", "structure": {"cell": {"a": 8.383}, "sites": [["K", "8c", 0.25, 0.25, 0.25], ["Cd", "4a", 0, 0, 0], ["Ni", "4b", 0.5, 0.5, 0.5], ["F", "24e", 0.2618, 0, 0]], "relaxed_in": "r²SCAN+U (U = 2.4 eV on Ni)", "starting_structure": "a guess, made by putting other elements into a known structure and scaling its cell"}, "values": {"band_gap_eV": 5.31, "gap_type": "direct", "least_direct_gap_eV": 5.31, "sizes_of_the_largest_moments_within_atomic_spheres_μB": {"Ni": 1.76}}, "ground_state": {"method": "r²SCAN+U", "program": "dft", "energy_above_hull_meV_per_atom": 13, "band_gap_eV": 4.15, "magnetic_order": "antiferromagnetic"}, "notes_on_the_results": {"notes": ["The remaining notes are on the crystal's structure and ground state.", "In rougher runs, whose k-points may differ, another magnetic order lies only 1.1 meV per Ni above the one that is given, and has a gap in r²SCAN+U that is about 0.3 eV wider."]}, "run_times": {"this_property": ["HSE06 single point with band energies (20 atoms, 32 k-points, bands at 2 k-points, spin-polarised): 65 s on 16 vCPUs (Intel Xeon)."]}}